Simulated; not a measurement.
{"formula": "Rb3KIn2Br6", "space_group": "C2/m", "property": "refractive index and optical absorption", "method": {"name": "r²SCAN+rVV10 by independent particles, moved to HSE06's gap, without excitons, local fields, phonons or spin–orbit coupling", "program": "dft", "known_error": "In our tests on 54 crystals with direct gaps over 1.2 eV, it missed the refractive index measured below the gap by 3% on average, while Abbe numbers were about a quarter too high, and absorption near the edge was often only half the measured."}, "notes": ["The onsets share the error of HSE06's gap. In our tests on 31 oxides and halides of Zn, Cd, Ga, In, Ge, Sn or Sb, HSE06's gap was nearly always narrower than the measured one, by 0.55 eV on average.", "Coordinates of k are in the reciprocal axes of the conventional cell.", "The remaining notes are on the crystal's structure and ground state.", "The gap of a halide in r²SCAN+rVV10 is typically 25 to 35% too narrow, by our tests."], "structure": {"cell": {"a": 20.605, "b": 4.746, "c": 9.475, "beta": 102.57}, "sites": [["Rb", "2a", 0, 0, 0], ["Rb", "4i", 0.3316, 0, 0.6706], ["K", "2c", 0, 0, 0.5], ["In", "4i", 0.3347, 0, 0.1705], ["Br", "4i", 0.1627, 0, 0.5831], ["Br", "4i", 0.1681, 0, 0.074], ["Br", "4i", 0.4981, 0, 0.2579]], "relaxed_in": "r²SCAN+rVV10", "starting_structure": "a calculated one from the Alexandria database"}, "values": {"refractive_index_at_long_wavelengths": 1.83, "electronic_permittivity": 3.35, "refractive_index_at_589_nm": 1.89, "birefringence_at_long_wavelengths": 0.009, "birefringence_at_589_nm": 0.008, "abbe_number": 17, "onset_of_direct_absorption_at_1_per_μm_eV": 3.81, "onset_above_band_gap_eV": 0.17, "onset_of_direct_absorption_at_10_per_μm_eV": 4.23, "direct_absorption_at_589_nm_per_μm": 0, "efficiency_of_an_ideal_solar_cell_0.5_μm_thick_by_direct_absorption_percent": 0.3}, "ground_state": {"method": "r²SCAN+rVV10", "program": "dft", "energy_above_hull_meV_per_atom": 40, "magnetic_order": "none"}, "notes_on_the_results": {"notes": ["Every transition is moved up by 0.52 eV, which makes the least direct gap 3.67 eV, as in HSE06. The band gap in HSE06 is 3.64 eV, and without phonons nothing is absorbed between the two.", "The transition across r²SCAN+rVV10's least direct gap, at the zone-boundary point k = (1, 0, −0.5), is forbidden or nearly so: its Kane energy 2|p|²/m is under 0.01 eV. The first transition at that point whose mean Kane energy is 1 eV or more lies 0.10 eV higher.", "Some polarisation reaches 1 per μm at 3.77 eV, and at 4.18 eV all of them do, a spread of 0.41 eV. The first polarisation lies at 30° from c and the last along b, 90° apart.", "Up to 11 eV, the mean ε₂, smoothed by 0.1 eV, has 5 peaks, of which the lowest in energy and the most prominent are 2.8 at 4.5 eV, 3.5 at 5.1 eV, 5.1 at 6.1 eV and 4.0 at 6.7 eV."]}, "run_times": {"this_property": ["HSE06 single point with band energies (12 atoms, 15 k-points, bands at 8 k-points): 25 s on 16 vCPUs (Intel Xeon).", "r²SCAN+rVV10 single point with independent-particle optics (12 atoms, 36 k-points, 129 bands, k·p interpolation between the k-points): 78 s on 4 vCPUs (Intel Xeon).", "r²SCAN+rVV10 single point with independent-particle optics (12 atoms, 36 k-points, 1 k-point for the optics, 31 empty bands): 48 s on 4 vCPUs (Intel Xeon).", "Together these used 15 vCPU-minutes."]}}